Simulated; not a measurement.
{"formula": "ScTiCuZn", "space_group": "F-43m", "property": "a calculation that gave no result", "of": {"calculation": "magnetocrystalline anisotropy", "settings": {"functional": "r2SCAN", "self-consistent": false}}, "method": {"name": "magnetocrystalline anisotropy, for the crystal as relaxed in r²SCAN", "program": "dft"}, "notes": ["The remaining notes are on the crystal's structure and ground state.", "r²SCAN can give a metal moments that are too large, or that the real one lacks, and can choose the wrong order."], "structure": {"cell": {"a": 6.391}, "sites": [["Sc", "4a", 0, 0, 0], ["Ti", "4b", 0.5, 0.5, 0.5], ["Cu", "4c", 0.25, 0.25, 0.25], ["Zn", "4d", 0.75, 0.75, 0.75]], "relaxed_in": "r²SCAN", "starting_structure": "a calculated one from the Open Quantum Materials Database"}, "ground_state": {"method": "r²SCAN", "program": "dft", "energy_above_hull_meV_per_atom": 76, "magnetic_order": "ferromagnetic"}, "notes_on_the_results": {"notes": ["No orbital moments are given, since the spins' response to spin–orbit coupling could not be solved. By its cubic symmetry the crystal has no anisotropy of second order."]}, "run_times": {"this_calculation": ["r²SCAN single point with force-theorem magnetic anisotropy, stopped by an error (4 atoms, 8×8×8 k-mesh, spin-polarised): 6 s on 16 vCPUs (AMD EPYC)."]}}